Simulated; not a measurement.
{"formula": "Ta2Nb3Mo2", "space_group": "R-3m", "property": "Bader charges", "method": {"name": "r²SCAN, with Bader's analysis of the density", "program": "our DFT code", "known_error": "In our tests on over 100 crystals, our DFT code's and VASP's mean charges of an element differed by 0.01 e in the median, and by about 0.3 e at most, in perchlorates, where our DFT code's match a calculation with all the electrons."}, "notes": ["Sites are numbered by element in the order of the structure's list, and are given only where an element's atoms differ by 0.05 e or more.", "A Bader charge is not an oxidation state: in a salt it's usually smaller, and in an alloy it also counts how the atoms share the space.", "Our own script averages the atoms' charges, and gives any maximum of the density on a bond between two like atoms of a non-metal or metalloid to those atoms.", "Electrons between the atoms, as in an electride, count as an atom's unless the density has a maximum there.", "The values leave out spin–orbit coupling."], "structure": {"cell": {"a": 4.61, "c": 19.657}, "sites": [["Ta", "6c", 0, 0, 0.4247], ["Nb", "3a", 0, 0, 0], ["Nb", "6c", 0, 0, 0.147], ["Mo", "6c", 0, 0, 0.2854]], "relaxed_in": "r²SCAN", "starting_structure": "a calculated one from the Alexandria database"}, "values": {"mean_charges_e": {"Ta": 0.21, "Nb": 0.32, "Mo": -0.69}, "charges_of_unlike_sites_e": {"Nb1": 0.55, "Nb2": 0.2}, "mean_basin_volumes_Å3": {"Ta": 17.4, "Nb": 16.2, "Mo": 18.7}}, "ground_state": {"method": "r²SCAN", "program": "our DFT code", "energy_above_hull_meV_per_atom": 11, "magnetic_order": "none"}, "run_times": {"this_property": ["Our DFT code, r²SCAN single point with Bader charges (7 atoms, 864 k-points): 29 s on 4 vCPUs (AMD EPYC)."]}}